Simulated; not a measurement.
{"material": "amorphous Al₅₁Hf₂₆Y₂₃ oxide", "nominal_atomic_percent": {"Al": 19.39, "Hf": 9.89, "O": 61.98, "Y": 8.75}, "how_its_cells_were_made": "The learned potential PET-MAD-S 1.6 cooled 6 melts of about 100 atoms (starting temperature 4100 to 4400 K) at 91 to 97 K/ps, with its pressure corrected to DFT's, to 45% of their starting temperature, and then to 300 K in a few ps. VASP, in r²SCAN+rVV10 without spin, then relaxed each glass's atoms and volume at 0 K. Springs kept the hot anions from pairing. So fast a quench leaves more disorder than a real glass has, and the composition may really crystallise or unmix.", "cell": "Number 2 of 6. One cell's values scatter about the glass's.", "atoms_in_the_cell": {"Al": 20, "Hf": 10, "O": 62, "Y": 8}, "structure": {"method": "A learned potential's quench, last relaxed in r²SCAN+rVV10 by our DFT code.", "cubic_cell_side_angstrom": 10.605, "positions_angstrom": {"Al": [[8.95, 0.79, 5.78], [5.01, 8.74, 4.88], [1.83, 1.74, 6.73], [2.71, 5.74, 3.21], [4.38, 4.98, 9.54], [5.81, 0.3, 9.58], [9.33, 10.47, 3.05], [6.73, 9.67, 7.1], [3.14, 6.66, 5.62], [0.43, 3.31, 2.09], [9.55, 2.76, 10.16], [0.54, 10.25, 7.8], [8.84, 4.88, 1.74], [2.0, 4.94, 7.95], [1.44, 1.72, 4.18], [1.89, 6.79, 10.56], [8.33, 8.65, 4.75], [3.2, 8.24, 2.39], [5.6, 6.12, 3.08], [3.57, 9.45, 10.34]], "Hf": [[6.17, 9.19, 2.0], [7.06, 6.3, 6.21], [6.23, 3.05, 0.61], [3.48, 3.22, 2.03], [10.07, 3.43, 6.86], [4.62, 4.11, 6.06], [4.43, 1.06, 4.85], [1.44, 9.07, 4.85], [9.36, 7.62, 0.96], [7.03, 6.6, 9.59]], "O": [[9.49, 6.45, 2.56], [4.17, 3.72, 0.18], [3.83, 4.24, 7.98], [8.23, 2.27, 6.36], [3.01, 0.41, 0.11], [0.33, 1.52, 2.83], [7.28, 4.04, 2.0], [7.13, 0.24, 8.39], [10.03, 3.9, 0.75], [5.6, 2.59, 4.89], [8.35, 5.93, 0.36], [2.01, 0.41, 5.26], [7.88, 2.14, 10.41], [1.66, 4.36, 2.84], [6.61, 7.99, 4.96], [9.82, 9.78, 1.42], [3.4, 8.5, 5.68], [4.87, 6.35, 6.3], [3.21, 5.01, 4.9], [2.53, 8.22, 9.74], [8.66, 1.16, 4.06], [6.47, 5.32, 4.38], [6.42, 4.39, 6.87], [8.9, 4.59, 5.65], [0.76, 8.84, 6.71], [2.03, 9.44, 2.86], [9.18, 3.43, 8.61], [4.22, 7.34, 3.61], [10.4, 0.98, 6.83], [0.17, 7.08, 10.32], [4.96, 6.64, 9.54], [4.29, 8.84, 1.19], [5.34, 10.19, 6.09], [10.11, 9.46, 4.29], [8.99, 7.2, 5.55], [7.91, 9.33, 3.09], [1.82, 2.58, 0.99], [6.53, 10.51, 0.54], [10.03, 9.38, 8.83], [1.45, 3.14, 7.94], [6.29, 4.53, 9.7], [6.46, 8.02, 7.66], [5.02, 9.96, 3.56], [0.9, 2.8, 5.42], [5.3, 1.93, 9.4], [8.2, 6.26, 8.04], [10.42, 1.26, 10.23], [4.72, 9.69, 9.07], [2.41, 5.36, 9.69], [3.05, 1.9, 3.53], [3.57, 2.21, 6.33], [8.16, 9.86, 6.08], [7.86, 8.34, 10.41], [6.39, 7.22, 1.97], [0.33, 5.28, 7.17], [9.65, 3.96, 3.16], [5.17, 2.18, 2.02], [2.46, 6.53, 7.25], [4.28, 5.03, 2.53], [2.35, 6.83, 1.7], [1.69, 6.95, 4.39], [2.03, 0.55, 8.07]], "Y": [[7.69, 3.31, 4.27], [8.68, 10.48, 10.08], [1.17, 0.37, 1.15], [10.19, 7.29, 7.85], [2.93, 2.19, 9.45], [4.12, 7.88, 7.94], [7.08, 2.81, 8.19], [10.33, 5.68, 4.45]]}}, "density": {"method": "The volume that VASP's r²SCAN+rVV10 gave after the learned potential's quench.", "known_error": "It was 4% from the measured density (root mean square) in 45 oxide glasses and dense films.", "g_per_cm3": 5.61}, "thermal_conductivity": {"method": "Calculated by the harmonic theory of Allen and Feldman, in r²SCAN+rVV10 without spin, by our plane-wave PAW DFT code. That relaxed the cell's atoms again at its volume, to 0.003 eV/Å, and found its force constants by perturbation theory, at 500 eV and Γ. They were interpolated to 4×4×4 wavevectors, with the long-ranged forces of the Born charges. A mode's diffusivity sums its couplings to the others by the heat flux, and we gave that sum's delta function a Gaussian's standard deviation of 1.3 meV, which is four spacings of the lower half of the modes. The modes have Bose–Einstein statistics, and the structure is frozen at every temperature. Anharmonicity, the long free paths of sound waves, any electrons' heat and a film's interfaces are left out.", "known_error": "It usually reads low, and it failed its check on films. For about 55 bulk oxide glasses at room temperature, it gave a median 0.8 of the measured value, and 0.65 to 1.1 for eight in ten. About a quarter of those were measured as diffusivities, which we multiplied by our own heat capacities. For 19 oxide and nitride films the median was 0.8 too, but that range was 0.5 to 1.6, and it predicted the changes between one laboratory's films no better than assuming none. In–Zn and In–Ga–Zn oxides read 0.45 to 0.75, and no oxide of Hf or Zr could be checked. Other temperatures are nearly unchecked, and the cold values can be much lower still, as Si₃N₄'s was at 100 K.", "at_300_k_w_per_m_k": 0.888, "along_x_y_and_z_at_300_k_w_per_m_k": [0.918, 0.882, 0.866], "by_temperature_w_per_m_k": {"100 K": 0.388, "150 K": 0.569, "200 K": 0.708, "250 K": 0.812, "300 K": 0.888, "400 K": 0.986, "500 K": 1.04, "600 K": 1.08}}, "dielectric_response": {"method": "Perturbation theory in r²SCAN+rVV10 by our DFT code, on a shifted 2×2×2 mesh, with the ions' part from the harmonic modes at Γ. One soft mode can dominate that part in a cell.", "known_error": "These weren't themselves checked against measurements. In 356 oxide cells both constants were a median 2% above those of a method in VASP, whose static constant erred by about 25% against measured oxides. That one was 1.6 to 1.8 times too high for five of nine films with much La or Zr, and only 0.4 to 0.6 of the four highest measured constants, those of Nb₂O₅, SrTa₂O₆, LaLuO₃ and a bismuth borate.", "electronic_dielectric_constant": 3.5, "static_dielectric_constant": 13.9, "mean_born_charges_e": {"Al": 2.83, "Hf": 4.62, "O": -2.15, "Y": 3.8}}, "run_times": ["r²SCAN+rVV10 relaxation, perturbation theory with a field and Allen–Feldman sums in our DFT code (100 atoms): 534 s on 16 vCPUs (AMD EPYC)."]}